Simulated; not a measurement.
{"formula": "Ni3Au2Ga8", "space_group": "Cmmm", "property": "relaxed structure and formation energy", "method": {"name": "r²SCAN", "program": "our DFT code", "known_error": "On alloys and other crystals with few anions or none in our tests, it missed measured formation enthalpies by 0.05 eV per atom and volumes by 1.5% on average. Its competing phases and elements may have used any of our builds. Put on one zero, their energies agreed within 0.13 meV per atom in nine of ten, but about one magnetic run in fifty ended in another state."}, "notes": ["A learned potential took the relaxation's first steps, and DFT finished it. No distortion of lower symmetry was looked for, except any that an order of spins or orbitals brings, so the crystal may be unstable against one.", "The values with spin–orbit coupling rest on a further run, with no atom moved. All the others leave it out. In our tests on six compounds, our DFT code and VASP differed by 0.01 eV per atom on average in the coupling's effect on the formation energy.", "The hull is built from a list of measured and predicted phases of these elements, in the same method. Most of those were relaxed by a learned potential and then loosely by DFT, which in a few left the potential's cell as it was.", "In our tests the cohesive energies of 22 transition metals missed by 0.4 eV per atom on average, and a compound carries its elements' errors in proportion.", "The states at the Fermi level are averaged over about 0.1 eV.", "A label such as Ni1 counts that element's sites, in the structure's order.", "The formation energy is relative to ferromagnetic fcc Ni, fcc Au and α-Ga.", "Our list of phases has no other structure of this formula, so none was compared."], "values": {"formation_energy_eV_per_atom": -0.268, "energy_above_hull_meV_per_atom": 73, "cohesive_energy_eV_per_atom": 3.62, "band_gap_eV": 0.0, "states_at_fermi_level_per_eV_per_atom": 0.34, "unenhanced_sommerfeld_coefficient_mJ_per_K2_per_mol_of_atoms": 0.79, "density_g_per_cm3": 9.22, "volume_Å3_per_atom": 15.63, "magnetic_order": "none", "formation_energy_with_spin_orbit_eV_per_atom": -0.278, "band_gap_with_spin_orbit_eV": 0.0, "states_at_fermi_level_with_spin_orbit_per_eV_per_atom": 0.33, "dimensions_of_bonding": 3, "is_polar": false, "nearest_neighbours_Å": {"Ni–Ga": 2.46, "Au–Ga": 2.58}, "neighbours": {"Ni1": "8 Ga (4 at 2.48 and 4 at 2.54 Å) and 4 Ni at 2.70 Å [distorted cuboctahedron]", "Ni2": "8 Ga (2 at 2.46, 4 at 2.47 and 2 at 2.48 Å) and 2 Ni at 2.70 Å", "Au": "8 Ga at 2.58 to 2.74 Å [distorted cube]", "Ga1": "4 Ni (2 at 2.46 and 2 at 2.54 Å), 2 Au at 2.64 Å and 4 Ga at 2.79 Å", "Ga2": "2 Ni at 2.48 Å, 5 Ga (1 at 2.68 and 4 at 2.78 Å) and 2 Au at 2.69 Å", "Ga3": "3 Ni (2 at 2.47 and 1 at 2.48 Å), 2 Au at 2.58 and 2.74 Å and 5 Ga (2 at 2.78, 2 at 2.79 and 1 at 2.99 Å)"}, "shortest_distances_of_other_pairs_Å": {"Ni–Au": 3.38, "Au–Au": 3.93}, "lowest_mixture_of_other_formulas": [{"formula": "Ni2Ga3", "space_group": "P-3m1", "share_of_atoms": 0.577, "formation_energy_eV_per_atom": -0.426, "structure_is_from": "the Materials Project"}, {"formula": "AuGa2", "space_group": "Fm-3m", "share_of_atoms": 0.346, "formation_energy_eV_per_atom": -0.225, "structure_is_from": "the Materials Project"}, {"formula": "AuGa", "space_group": "Pnma", "share_of_atoms": 0.077, "formation_energy_eV_per_atom": -0.219, "structure_is_from": "the Materials Project"}], "energy_above_that_mixture_meV_per_atom": 73}, "structure": {"cell": {"a": 7.894, "b": 13.109, "c": 3.927}, "sites": [["Ni", "2a", 0, 0, 0], ["Ni", "4h", 0.2356, 0, 0.5], ["Au", "4i", 0, 0.2582, 0], ["Ga", "4j", 0, 0.1233, 0.5], ["Ga", "4j", 0, 0.3979, 0.5], ["Ga", "8p", 0.2491, 0.3861, 0]], "relaxed_in": "r²SCAN", "before_relaxation": {"source": "a calculated one from the Alexandria database", "space_group": "Cmmm", "cell": {"a": 8.002, "b": 13.227, "c": 4.03}, "sites": [["Ni", "2a", 0, 0, 0], ["Ni", "4h", 0.2362, 0, 0.5], ["Au", "4i", 0, 0.2563, 0], ["Ga", "4j", 0, 0.123, 0.5], ["Ga", "4j", 0, 0.396, 0.5], ["Ga", "8p", 0.2462, 0.3876, 0]]}}, "notes_on_the_results": {"notes": ["No lower state came from starting with parallel or opposed spins."]}, "run_times": {"relaxation_and_ground_state": ["The learned potential PET-OMat, first guess at the structure, which DFT may not use (13 atoms): 14 s on 4 vCPUs (AMD EPYC).", "Our DFT code, r²SCAN single point, 8 runs (13 atoms): from 11 s (168 k-points, light settings) to 39 s (150 k-points, spin-polarised, light settings) on 4 vCPUs, summing to 3.5 min.", "Our DFT code, r²SCAN single point, 5 runs: from 7 s (13 atoms, 480 k-points) to 35 s (26 atoms, 160 k-points, spin-polarised, light settings) on 16 vCPUs (AMD EPYC), summing to 95 s.", "Our DFT code, r²SCAN relaxation, 2 runs (13 atoms): 12 s (180 k-points, 6 steps) and 15 s (480 k-points, 5 steps) on 16 vCPUs (AMD EPYC).", "Our DFT code, r²SCAN single point with band energies (13 atoms, 210 k-points, bands at 196 k-points): 18 s on 16 vCPUs (AMD EPYC).", "Our DFT code, r²SCAN single point with density of states (13 atoms, 96 k-points, 768-point k-mesh for the density of states): 16 s on 16 vCPUs (Intel Xeon).", "Our DFT code, r²SCAN+SOC single point with density of states (13 atoms, 96 k-points, 768-point k-mesh for the density of states): 28 s on 16 vCPUs (AMD EPYC).", "Together these used 64 vCPU-minutes."]}}